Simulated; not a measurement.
{"formula": "La2HfO5", "space_group": "Pnma", "property": "elastic stiffness", "method": {"name": "r²SCAN, from the stresses under strains of about 1% with the atoms relaxed, at 0 K", "program": "dft", "known_error": "In our tests of r²SCAN on semiconductors and insulators without moments, the bulk modulus was typically 6% from the measured one (167 crystals), and the shear modulus 4%, mostly too high (57)."}, "notes": ["The constants are the independent ones, in Voigt's notation, with x along a and y in the plane of a and b.", "The first three moduli are a polycrystal's, as Hill's means of Reuss's and Voigt's bounds, and they give the sound speeds and the Debye temperature. The hydrostatic bulk modulus is a single crystal's, in the limit of zero pressure. The minimum conductivity is Cahill's estimate of what vibrations alone would carry in the same solid fully disordered, at high temperature, and isn't the crystal's.", "An elastically stable crystal can still have unstable vibrations.", "The values leave out spin–orbit coupling.", "The remaining notes are on the crystal's structure and ground state.", "The gap in r²SCAN is typically 20 to 30% too narrow, by our tests."], "values": {"bulk_modulus_GPa": 123, "shear_modulus_GPa": 54.6, "young_modulus_GPa": 143, "poisson_ratio": 0.31, "elastically_stable": true, "elastic_constants_GPa": {"C11": 171, "C12": 82.7, "C13": 89.4, "C22": 223, "C23": 97.9, "C33": 180, "C44": 71.0, "C55": 44.4, "C66": 62.1}, "density_g_per_cm3": 6.79, "hydrostatic_bulk_modulus_GPa": 122, "bulk_modulus_bounds_GPa": [122, 124], "shear_modulus_bounds_GPa": [53.5, 55.8], "universal_anisotropy_index": 0.23, "bulk_over_shear_modulus": 2.25, "young_moduli_along_x_y_z_GPa": [120, 161, 117], "linear_compressibilities_along_x_y_z_per_TPa": [3.44, 1.99, 2.77], "longitudinal_sound_speed_km_per_s": 5.37, "transverse_sound_speed_km_per_s": 2.84, "mean_sound_speed_km_per_s": 3.17, "debye_temperature_K": 372, "minimum_lattice_thermal_conductivity_W_per_m_K": 0.95}, "structure": {"cell": {"a": 11.179, "b": 3.945, "c": 11.897}, "sites": [["La", "4c", 0.1101, 0.25, 0.2212], ["La", "4c", 0.1324, 0.25, 0.5629], ["Hf", "4c", 0.179, 0.25, 0.8821], ["O", "4c", 0.0118, 0.25, 0.8403], ["O", "4c", 0.2304, 0.25, 0.046], ["O", "4c", 0.2642, 0.25, 0.3857], ["O", "4c", 0.2632, 0.25, 0.7327], ["O", "4c", 0.4966, 0.25, 0.1023]], "relaxed_in": "r²SCAN", "starting_structure": "a calculated one from the Materials Project"}, "ground_state": {"method": "r²SCAN", "program": "dft", "energy_above_hull_meV_per_atom": 30, "magnetic_order": "none"}, "run_times": {"this_property": ["r²SCAN relaxation in a fixed cell for the elastic constants, 3 runs (32 atoms, 40 k-points): from 62 s (3 steps) to 2.1 min (6 steps) on 4 vCPUs, summing to 5.0 min.", "r²SCAN relaxation in a fixed cell for the elastic constants, 2 runs (32 atoms, 40 k-points, 5 steps): 4 to 5 s each on one H100 GPU.", "r²SCAN relaxation in a fixed cell for the elastic constants, 2 runs (32 atoms, 40 k-points): 25 s (5 steps) and 33 s (6 steps) on 16 vCPUs (AMD EPYC).", "Together these used 35 vCPU-minutes and 9 s of an H100."]}}